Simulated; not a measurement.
{"formula": "CeCoGeH", "space_group": "P4/nmm", "property": "a calculation that gave no result", "of": {"calculation": "harmonic phonons", "settings": {"functional": "r2SCAN", "wide": true}}, "method": {"name": "harmonic phonons, for the crystal as relaxed in r²SCAN", "program": "dft"}, "notes": ["The remaining notes are on the crystal's structure and ground state.", "r²SCAN leaves the 4f electron of trivalent Ce at the Fermi level, which can make an insulator a metal. A partly filled 4f shell has several states in r²SCAN, and a calculation can end in one that is up to 0.1 eV per atom above the lowest.", "r²SCAN can give a metal moments that are too large, or that the real one lacks, and can choose the wrong order.", "r²SCAN puts the magnetic metals Cr, Fe and Co too low in energy beside many of their compounds, so this crystal's energy above the hull may be too high."], "caution": "The crystal's structure or ground state is in some doubt; see the notes after the results.", "structure": {"origin_choice": 2, "cell": {"a": 4.034, "c": 7.552}, "sites": [["Ce", "2c", 0.25, 0.25, 0.3263], ["Co", "2a", 0.75, 0.25, 0], ["Ge", "2c", 0.25, 0.25, 0.8325], ["H", "2b", 0.75, 0.25, 0.5]], "relaxed_in": "r²SCAN", "starting_structure": "a measured one from the Crystallography Open Database"}, "ground_state": {"method": "r²SCAN", "program": "dft", "energy_above_hull_meV_per_atom": 2, "magnetic_order": "ferrimagnetic", "kind_of_order_is_decided_in_this_method": false}, "notes_on_the_results": {"notes": ["It was stopped before it finished.", "The remaining notes are on the crystal's structure and ground state.", "The magnetic order is undecided, since the lowest states are too close to rank with confidence.", "In its magnetic order, a distortion shifts atoms by up to 0.01 Å, which is averaged out in the structure that is given."]}, "run_times": {"this_calculation": ["r²SCAN single point, 58 runs (spin-polarised): from 3.7 min (8 atoms, 864 k-points) to 2.6 h (32 atoms, 216 k-points) on 16 vCPUs, summing to 34 h.", "r²SCAN single point, 29 runs (spin-polarised): from 9.1 min (16 atoms, 432 k-points) to 2.4 h (32 atoms, 216 k-points) on 32 vCPUs, summing to 18 h.", "r²SCAN single point, with its SCF unconverged, 75 runs (spin-polarised): from 6.0 min (8 atoms, 864 k-points) to 3.5 h (32 atoms, 216 k-points) on 16 vCPUs, summing to 65 h.", "r²SCAN single point, stopped by an error, 2 runs (16 atoms, 432 k-points, spin-polarised): 11 to 24 min each on 16 vCPUs.", "Together these used 2164 vCPU-hours."]}}